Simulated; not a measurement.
{"formula": "CdAlBO4", "space_group": "I-4", "property": "relaxed structure and formation energy", "method": {"name": "r²SCAN", "program": "dft", "known_error": "On oxides and halides in our tests, it missed measured formation enthalpies by 0.07 eV per atom and volumes by 1% on average. Its competing phases and elements may have used any of our builds. Put on one zero, their energies agreed within 0.13 meV per atom in nine of ten, but about one magnetic run in fifty ended in another state."}, "notes": ["A learned potential took the relaxation's first steps, and DFT finished it. No distortion of lower symmetry was looked for, except any that an order of spins or orbitals brings, so the crystal may be unstable against one.", "The hull is built from a list of measured and predicted phases of these elements, in the same method. Most of those were relaxed by a learned potential and then loosely by DFT, which in a few left the potential's cell as it was.", "Our list of phases has no other structure of this formula, so none was compared.", "The gap in r²SCAN is typically 20 to 30% too narrow, by our tests."], "values": {"formation_energy_eV_per_atom": -2.489, "energy_above_hull_meV_per_atom": 15, "cohesive_energy_eV_per_atom": 5.66, "band_gap_eV": 3.71, "gap_is_direct": false, "least_direct_gap_eV": 4.12, "density_g_per_cm3": 4.49, "volume_Å3_per_atom": 11.31, "magnetic_order": "none", "dimensions_of_bonding": 3, "is_polar": false, "nearest_neighbours_Å": {"B–O": 1.48, "Al–O": 1.76, "Cd–O": 2.22}, "neighbours": {"Cd": "8 O (4 at 2.22 and 4 at 2.97 Å) [4 more O at 3.34 Å]", "Al": "4 O at 1.76 Å [AlO₄ tetrahedron, angles 106 to 116°]", "B": "4 O at 1.48 Å", "O": "1 B at 1.48 Å, 1 Al at 1.76 Å (B–O–Al 132°) and 2 Cd at 2.22 and 2.97 Å"}, "shortest_distances_of_other_pairs_Å": {"Cd–B": 2.95, "Cd–Al": 3.36}, "lowest_mixture_of_other_formulas": [{"formula": "Al5O6(BO3)", "space_group": "Cmc2_1", "share_of_atoms": 0.429, "formation_energy_eV_per_atom": -3.2, "structure_is_from": "the Materials Project"}, {"formula": "Cd3(BO3)2", "space_group": "Pnnm", "share_of_atoms": 0.314, "formation_energy_eV_per_atom": -1.921, "structure_is_from": "the Materials Project"}, {"formula": "Cd2B2O5", "space_group": "P-1", "share_of_atoms": 0.257, "formation_energy_eV_per_atom": -2.055, "structure_is_from": "the Materials Project"}], "energy_above_that_mixture_meV_per_atom": 15}, "structure": {"cell": {"a": 4.751, "c": 7.016}, "sites": [["Cd", "2a", 0, 0, 0], ["Al", "2b", 0, 0, 0.5], ["B", "2c", 0, 0.5, 0.25], ["O", "8g", 0.1382, 0.2812, 0.3664]], "relaxed_in": "r²SCAN", "before_relaxation": {"source": "a calculated one, made by putting other elements into a structure from the Materials Project or the Crystallography Open Database and relaxing it with the learned potential PET-OMat", "space_group": "I-4", "cell": {"a": 4.794, "c": 7.129}, "sites": [["Cd", "2a", 0, 0, 0], ["Al", "2b", 0, 0, 0.5], ["B", "2c", 0, 0.5, 0.25], ["O", "8g", 0.1369, 0.2812, 0.3661]]}}, "notes_on_the_results": {"notes": ["Through its 8 O, Cd shares edges with 2 Al and 4 B, and corners with 8 Cd and 4 Al. Through its 4 O, Al shares edges with 2 Cd, and corners with 4 Cd and 4 B. Through its 4 O, B shares edges with 4 Cd, and corners with 4 Al.", "The formation energy is relative to hcp Cd, fcc Al, α-rhombohedral B and O₂ molecules.", "No moments survive from a start with parallel spins.", "The band gap is indirect, from the zone-boundary point k = (0.5, 0, 0.5) to Γ. The least direct gap lies at Γ. Here k is in the reciprocal axes of the conventional cell."]}, "run_times": {"relaxation_and_ground_state": ["The learned potential PET-MAD, first guess at the structure, which DFT may not use (7 atoms): 13 s on 4 vCPUs (AMD EPYC).", "r²SCAN single point, 2 runs (7 atoms): 5 s (8×8×8 k-mesh) and 8 s (5×5×5 k-mesh, spin-polarised) on 4 vCPUs.", "r²SCAN relaxation (7 atoms, 5×5×5 k-mesh, 5 steps): 6 s on 4 vCPUs (AMD EPYC).", "r²SCAN single point with band energies, 2 runs (7 atoms, 5×5×5 k-mesh): 3 s (bands at 10 k-points) and 5 s (bands at 87 k-points) on 4 vCPUs (AMD EPYC).", "Together these used 2.7 vCPU-minutes."]}}